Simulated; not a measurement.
{"formula": "LiAlSi2O6", "space_group": "C2/c", "property": "relaxed structure and ground state", "method": {"name": "r²SCAN+D4", "program": "dft", "in_general": "The crystal is relaxed with density functional theory in a plane-wave PAW code, using r²SCAN+D4, with spin. That is r²SCAN, a meta-GGA functional, with the D4 correction for dispersion forces. DFT starts from a learned potential's guess (PET-MAD or PET-OMat) where that lies near the starting structure, and from the starting structure too where the guess goes far. A few collinear magnetic orders are tried wherever a moment survives, and the relaxation keeps the starting symmetry unless such an order lowers it. All this is at 0 K, for perfectly ordered crystals, without zero-point energy, spin–orbit coupling or a Hubbard U. D4 adds an attraction between pairs of atoms, whose strength goes by their elements, their numbers of neighbours and their estimated charges, and a term for triples. For many elements the pairs' strength can change abruptly with the number of neighbours, which put steps of up to 40 meV per atom in the energies of their measured crystals as we scaled the cells. Such steps turned up with Be, Na, Mg, K, Ca, Cr, Mn, Fe, Co, Ni, Rb, Sr, Tc, Ru, Pd, In, Sn, Cs, Ba, Eu, Re, Os, Tl and Pb, though seldom with some of them. Smaller ones, of up to about 7 meV per atom, also turned up with some of the other elements, most often Mo and W."}, "structure": {"cell": {"a": 9.467, "b": 8.362, "c": 5.209, "beta": 110.37}, "sites": [["Li", "4e", 0, 0.2279, 0.25], ["Al", "4e", 0, 0.5923, 0.25], ["Si", "8f", 0.206, 0.0939, 0.7414], ["O", "8f", 0.1093, 0.4167, 0.142], ["O", "8f", 0.1351, 0.2681, 0.6997], ["O", "8f", 0.1435, 0.016, 0.436]], "relaxed_in": "r²SCAN+D4", "starting_structure": "a measured one from the Crystallography Open Database", "before_relaxation": {"space_group": "C2/c", "cell": {"a": 9.462, "b": 8.392, "c": 5.221, "beta": 110.18}, "sites": [["Li", "4e", 0, 0.2253, 0.25], ["Al", "4e", 0, 0.5933, 0.25], ["Si", "8f", 0.2059, 0.0935, 0.7441], ["O", "8f", 0.1097, 0.4177, 0.1406], ["O", "8f", 0.1353, 0.2671, 0.6995], ["O", "8f", 0.1434, 0.0133, 0.4417]]}}, "values": {"volume_Å3_per_atom": 9.66, "density_g_per_cm3": 3.2, "formation_energy_eV_per_atom": -3.071, "band_gap_eV": 6.52, "least_direct_gap_eV": 6.62, "magnetic_order": "none"}, "measured": ["Measured at 293 K: a = 9.462 Å, b = 8.392 Å, c = 5.221 Å and β = 110.18° (Acta Crystallographica B, 1999; COD 2003129). The relaxed volume is 0.7% smaller. In the measured cell, the relaxed fractional coordinates put every atom within 0.04 Å of its measured place."], "notes_on_the_results": {"notes": ["Relaxed LiAlSi₂O₆: space group C2/c, 20 atoms in the primitive cell, 9.66 Å³ per atom, 3.20 g/cm³", "Neighbours: Li has 6 O (2 at 2.07, 2 at 2.24 and 2 at 2.27 Å). Al has 6 O (2 at 1.82, 2 at 1.94 and 2 at 1.99 Å) [AlO₆ octahedron, angles 79 to 100°]. Si has 4 O at 1.59 to 1.64 Å [SiO₄ tetrahedron, angles 104 to 116°]. O1 has 1 Si at 1.64 Å, 2 Al at 1.94 and 1.99 Å and 1 Li at 2.07 Å. O2 has 1 Si at 1.59 Å, 1 Al at 1.82 Å (Si–O–Al 149°) and 1 Li at 2.27 Å. O3 has 2 Si at 1.62 and 1.63 Å (138° apart) and 1 Li at 2.24 Å. The shortest Li–Si distance is 2.85 Å, Li–Al 3.01 Å, Al–Al 3.03 Å, Si–Si 3.04 Å and Al–Si 3.10 Å.", "Formation energy: −3.071 eV per atom, from bcc Li (space group Im-3m), fcc Al (space group Fm-3m), Si (space group Fd-3m) and O₂ molecules.", "Magnetism: no moments survive from a start with parallel spins.", "Band gap (r²SCAN+D4): 6.52 eV, indirect, from the zone-boundary point k = (1, 0, 0) to Γ. The least direct gap is 6.62 eV, at Γ. Here k is in the reciprocal axes of the conventional cell."]}, "run_times": {"this_calculation": ["r²SCAN+D4 single point (20 atoms, 48 k-points, spin-polarised): 29 s on 4 vCPUs (Intel Xeon).", "r²SCAN+D4 single point (20 atoms, 224 k-points): 5 s on 16 vCPUs (AMD EPYC).", "r²SCAN+D4 relaxation (20 atoms, 48 k-points, 6 steps): 9 s on 16 vCPUs (AMD EPYC).", "r²SCAN+D4 single point with band energies (20 atoms, 48 k-points, bands at 105 k-points): 5 s on 16 vCPUs (AMD EPYC).", "r²SCAN+D4 single point with band energies (20 atoms, 48 k-points, bands at 11 k-points): 9 s on 4 vCPUs (Intel Xeon).", "Together these used 7.6 vCPU-minutes."]}}